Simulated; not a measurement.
{"film": "amorphous In–Ga–Zn oxide (In:Ga:Zn = 3:1:1)", "defect": "one added H", "method": "Plane-wave PAW DFT in VASP 6.6.1, with the potentials In_d, Ga_d_GW, Zn, O and H, at 450 eV, in a periodic amorphous cell of about 72 metal atoms, made self-consistent at the one k-point (¼, ¼, ¼). Each run begins with a rough one in PBEsol, which in a charged cell gives a BRMIX warning, as it starts from neutral atoms. Every run is a single point at a structure that r²SCAN relaxed in our DFT code, in a cell that a learned potential had quenched. A defect's structure is a minimum from a search about one site. It needn't be the lowest there, nor its charge the stable one. The cell has one defect for about 100 O, and a uniform background cancels any charge. Its O are matched to the perfect film's by the least movement, which also names any vacant site, and a distance from the defect is from the nearest of that site and its H. r²SCAN and LAK are meta-GGAs, and HSE06 is a screened hybrid. A quadrupole coupling, as NMR sees it, is C_Q = eQV_zz/h, where V_zz is the largest principal value in size of the electric field gradient at the nucleus, with the atoms at rest and no spin. η is that tensor's asymmetry, from 0 to 1, and near 1 the sign of C_Q means little. Q is 2.85783 for ²H, −25.58 for ¹⁷O, 772 for ¹¹⁵In, 107 for ⁷¹Ga and 122 for ⁶⁷Zn, in mb (Pyykkö, Mol. Phys. 116, 1328, 2018), the last good to 8%. The cores are frozen, so their polarisation is left out. The atoms described are any H, any hydroxyl's O, the nearest metal to any H on metal and, where electrons are trapped, the nearby metal or pair of metals whose spheres gain most s electrons in r²SCAN. Beside an H, those must also match the metals that hold the electrons in our DFT code. If that leaves no O or no metal, the most changed one is added, which is that within 4 Å whose 1s level the defect moves most, up or down. In, Ga and Zn count as bonded to O within 2.65, 2.35 and 2.5 Å, and to H within 2.45, 2.2 and 2.25, and H to O within 1.3.", "film's_making": "The film is modelled by 8 cubic, periodic and stoichiometric cells of 168 atoms, with no surface and no hydrogen of their own. A learned potential cooled each from a melt, at 10 K/ps from 1,900 to 700 K, at no pressure. r²SCAN relaxed the cells to zero pressure, though a cube keeps a shear stress of about 1 GPa, and aged them: it put a vacancy (neutral, and +2) or a proton at each O, or a hydride beside each metal atom, relaxed, undid that and relaxed again, and kept any form that was over 0.04 eV lower with no O–O or metal–metal bond. A wider search can still find lower ones. A sputtered or ALD film isn't made so, and its structure may differ.", "known_errors": "Against PySCF's r²SCAN with all electrons in 11 small molecules, the gradients at In, Ga and Zn were on average 10 to 12% too small with the usual potentials, and 2 to 4% with semicore ones, which free the next s and p shells. With either they were about 4% too small at O, and 3% too large at H. In four cells of amorphous InGaZnO₄, semicore potentials raised In's by 10%, Ga's by 9% and Zn's by 4%. No value here is corrected for that. In five defects' cells with the usual potentials, a cutoff of 600 eV or four k-points moved an element's in r²SCAN by under 1% on average. No larger cell was tried, and no second code has repeated a film.", "lab_check": "Against seven measured couplings of Zn, Ga and O in crystalline oxides and hydroxides, r²SCAN's median miss was 20%, which misses our bar of 15%, LAK's 20% and HSE06's 18%. r²SCAN's were 20 to 26% too small at three Ga, 43% at the one Zn, and up to 17% too large at three O. With semicore potentials, which we tried afterwards, its median miss was 18%. We found none at In or H, or in a film.", "series": "Quadrupole couplings: added H atoms in amorphous In–Ga–Zn oxide (In:Ga:Zn = 3:1:1)", "cell": {"name": "cell 2, site 159", "atoms_with_no_defect": "In42 Ga14 Zn14 O98", "side_Å": 12.91, "film's_density_g/cm³": 6.27}, "charge": "−1", "hydrogen_is": "H on metal", "atoms_within_4_Å_of_the_defect_or_described_below,_by_their_numbers_in_this_cell,_xyz_in_Å": "H 168: 0.00 0.00 0.00; Zn 65: -1.28 0.57 -0.84; Zn 68: 1.28 1.19 0.08; O 153: -1.59 -0.25 1.81; O 78: 2.35 -0.20 -0.84; In 22: 1.37 -1.99 -0.85; O 141: -0.58 -2.52 -0.56; In 38: -0.59 -2.14 1.53; O 132: 0.87 2.05 1.68; O 87: -0.58 0.88 -2.67; O 131: -1.34 2.57 -0.49; O 129: 1.48 2.19 -1.55; O 103: 1.48 -2.37 1.35; O 159: -3.01 -0.33 -0.89; O 75: 0.72 -1.61 -2.93; In 39: 1.85 0.52 -2.94; In 40: -0.87 3.13 1.56; In 30: -3.48 -0.79 1.15; In 15: -0.30 3.03 -2.34; Zn 58: 3.94 -0.26 0.26", "about_this_form": ["This form came from a search for H on metal, which usually isn't the lowest at this charge: in r²SCAN a hydroxyl beside a metal–metal bond is often lower.", "The film doesn't go back once this defect is undone, so its changes include a lasting rearrangement."], "nuclei": [{"nucleus": "²H of atom 168", "is": "an H on metal", "neighbours_(and_how_many_O_each_metal_has)": "Zn at 1.63 Å (3 O), Zn at 1.75 Å (3 O); nearest O at 2.43 and 2.50 Å", "C_Q_MHz": {"r²SCAN": 0.048, "LAK": 0.049, "HSE06": 0.05}, "η": {"r²SCAN": 0.81, "LAK": 0.83, "HSE06": 0.82}}, {"nucleus": "¹⁷O of atom 87", "is": "the most changed O within 4 Å", "neighbours_(and_how_many_O_each_metal_has)": "Zn at 1.99 Å (3 O), In at 2.07 Å (6 O), In at 2.19 Å (6 O), In at 2.47 Å (7 O)", "from_the_defect_Å": 2.87, "in_the_perfect_film": "Zn at 2.00 Å (4 O), In at 2.10 Å (6 O), In at 2.21 Å (6 O), In at 2.29 Å (6 O)", "moved_from_there_Å": 0.23, "in_the_perfect_film_in_r²SCAN": {"C_Q_MHz": -2.09, "η": 0.85}, "C_Q_MHz": {"r²SCAN": -2.87, "LAK": -2.65, "HSE06": -3.09}, "η": {"r²SCAN": 0.91, "LAK": 0.91, "HSE06": 0.84}}, {"nucleus": "⁶⁷Zn of atom 65", "is": "the nearest metal to an H on metal", "neighbours": "O at 1.95, 1.99 and 2.03 Å; H at 1.63 Å; nearest metal Zn at 2.79 Å", "from_the_defect_Å": 1.63, "in_the_perfect_film": "O at 1.99, 2.00, 2.00 and 2.06 Å; nearest metal In at 3.12 Å", "moved_from_there_Å": 0.2, "in_the_perfect_film_in_r²SCAN": {"C_Q_MHz": 21.3, "η": 0.48}, "C_Q_MHz": {"r²SCAN": 13.2, "LAK": 13.6, "HSE06": 13.9}, "η": {"r²SCAN": 0.9, "LAK": 0.89, "HSE06": 0.91}}], "other_atoms_within_4_Å": {"columns": "the atom (and its neighbours), its distance from the defect in Å, C_Q in MHz in the perfect film in r²SCAN, the same here in r²SCAN, LAK and HSE06, and η here in r²SCAN", "rows": ["Zn 68 (3 O and 1 H, was 4 O) 1.75 22.8 29.1 29.5 29.5 0.93", "O 153 (In2Ga) 2.43 2.08 2.84 2.67 2.94 0.17", "O 78 (In2Zn2) 2.50 2.99 2.43 2.35 2.57 0.80", "In 22 (5 O) 2.56 -157 -316 -313 -334 0.22", "O 141 (In3, was In2Zn) 2.65 2.60 5.13 4.78 5.46 0.35", "In 38 (6 O, was 5 O) 2.70 265 -266 -263 -280 0.78", "O 132 (In2Zn) 2.79 5.50 6.05 5.61 6.30 0.37", "O 131 (In3Zn) 2.94 3.09 2.47 2.26 2.67 0.29", "O 129 (In3Zn) 3.06 -1.64 -0.52 -0.39 -0.57 0.76", "O 103 (In2Zn2) 3.10 -2.38 -1.81 -1.76 -1.89 0.68", "O 159 (In2Zn2) 3.15 -2.13 2.11 1.98 2.19 0.93", "O 75 (In4Ga, was In3Ga) 3.42 -3.20 2.23 2.16 2.25 0.93", "In 39 (7 O, was 6 O) 3.52 -175 -207 -204 -219 0.65", "In 40 (5 O) 3.60 -262 -276 -272 -295 0.76", "In 30 (5 O) 3.74 -254 -272 -271 -286 0.64", "In 15 (6 O) 3.84 165 172 170 180 0.83", "Zn 58 (4 O) 3.96 -15.4 14.4 14.7 14.6 0.48"]}, "run_times": ["r²SCAN ground state, with core levels and field gradients, in VASP, 2 runs (168 to 169 atoms): 581 to 664 s each on 16 vCPUs (AMD EPYC, Intel Xeon).", "LAK ground state, with core levels and field gradients, in VASP (169 atoms): 834 s on 16 vCPUs (AMD EPYC).", "HSE06 ground state, with core levels and field gradients, in VASP (169 atoms): 2,862 s on 16 vCPUs (Intel Xeon)."]}